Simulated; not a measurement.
{"formula": "Nb2V3Ni", "space_group": "P6_3/mmc", "property": "electric field gradients and quadrupole couplings", "method": {"name": "r²SCAN", "program": "our DFT code", "known_error": "In our tests on 74 crystals, 83 quadrupole couplings of various elements lay typically 10% from the measured ones, and within 25% four times in five, though small ones can be far off."}, "notes": ["The gradients are for atoms at rest. Vzz is the tensor's principal value of largest size. A coupling is the size of eQVzz/h, for the isotope's tabulated quadrupole moment Q (Stone, IAEA, INDC(NDS)-0833, 2021).", "The gradient at Ni is less sure than the known error says. In our repeats of gradients over 0.3 × 10²¹ V/m² that passed our other checks, our DFT code's and VASP's sizes differed by over a quarter at 17 of 48 sites of Ni and 12 of 44 of Ir, against 4% of all others."], "caution": "Some of these results are doubtful; see the notes after them.", "structure": {"cell": {"a": 4.93, "c": 8.249}, "sites": [["Nb", "4f", "1/3", "2/3", 0.0583], ["V", "6h", 0.8297, 0.6594, 0.25], ["Ni", "2a", 0, 0, 0]], "relaxed_in": "r²SCAN", "starting_structure": "a guess, made by putting other elements into another crystal's structure, and relaxing or resizing it with learned potentials"}, "values": {"sites": {"Nb": {"Vzz_1e21_V_per_m2": -2.47, "asymmetry": 0.0, "Vzz_axis": "along c (towards a neighbouring Nb)", "isotope": "93Nb", "quadrupole_coupling_size_MHz": 19.1, "highest_NQR_line_MHz": 3.19}, "V": {"Vzz_1e21_V_per_m2": -2.75, "asymmetry": 0.51, "isotope": "51V", "quadrupole_coupling_size_MHz": 3.46, "highest_NQR_line_MHz": 0.722}, "Ni": {"Vzz_1e21_V_per_m2": 0.56, "asymmetry": 0.0, "isotope": "61Ni", "quadrupole_coupling_size_MHz": 2.19, "highest_NQR_line_MHz": 1.1}}}, "ground_state": {"method": "r²SCAN", "program": "our DFT code", "energy_above_hull_meV_per_atom": 23, "magnetic_order": "none"}, "repeats": [{"of": "a calculation of field gradients", "report": ["Electric field gradients at Nb, by VASP in r²SCAN, for the crystal at rest. Vzz is the tensor's principal value of largest size, in 10²¹ V/m², and η its asymmetry. C_Q is the size of eQVzz/h, for ⁹³Nb, which has spin 9/2 and Q = −320 mb. Every atom is held where it was in our DFT code's calculation of the field gradients.", "Nb: Vzz = −2.52 along c (towards a neighbouring Nb) and η = 0, so ⁹³Nb has C_Q = 19.5 MHz and its highest NQR line at 3.24 MHz.", "Vzz at other sites: V −2.70, Ni −0.03. Vzz at Ni is unsure, since it changes much with the k-points.", "In our tests in r²SCAN, gradients of over 10²¹ V/m² differed between the two codes by 2.5% in the median, and by 14% or more at one site in ten.", "The number of sites follows from the structure, which the repeat holds, so it isn't checked."]}], "notes_on_the_results": {"notes": ["By Löwdin's projections, Nb's d orbitals hold 4.38 electrons, and dxy + dx²−y² − (dxz + dyz)/2 − dz² is −0.04, with z along the axis of Vzz. These counts move charge from anions to cations, so they compare only between sites with like neighbours, and to about 0.03 electron. A positive imbalance makes Vzz more positive, but uneven p orbitals, which aren't counted, often outweigh it.", "At V and Ni, a coarser mesh of k-points may change the gradient by up to a quarter, or by 0.04 × 10²¹ V/m² where it is small."]}, "run_times": {"this_property": ["Our DFT code, r²SCAN single point with electric field gradients (12 atoms, 1,352 k-points): 14 s on 16 vCPUs (Intel Xeon).", "Our DFT code, r²SCAN single point with electric field gradients (12 atoms, 600 k-points): 15 s on 4 vCPUs (AMD EPYC).", "Our DFT code, r²SCAN single point (12 atoms, 600 k-points): 19 s on 4 vCPUs (AMD EPYC).", "Together these used 6.0 vCPU-minutes."]}}